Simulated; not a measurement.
{"formula": "C32H24N6O2", "space_group": "P-1", "property": "orbital make-up of the electronic states", "method": {"name": "r²SCAN+rVV10, with Löwdin's projections of the states", "program": "our DFT code", "known_error": "In our tests on 61 crystals, our DFT code and VASP agreed within 0.05 eV on a centre and 1 point on a share nine times in ten, but another choice of orbitals often changes a share by 10 to 60% of itself, and typically moves a centre by 0.1 eV, or by 0.3 for an early metal's d and 0.7 for a metal's p."}, "notes": ["Our DFT code projects the states on free atoms' orbitals, made orthogonal by Löwdin's method, and our own script averages over energy, so counts and shares are approximate.", "A shell's centre is the mean energy of the middle 80% of its filled states, over all its element's atoms, and its marks are the means around their 10% and 90% points. Its count includes its share of the bonds, so a formally empty shell has one too.", "What a shell has below the lowest energy that is counted, as in the 2s bands of N, O and F, is left out, so its count can be short.", "Energies are from the valence-band top, and states are counted down to −12 eV. A shell may have gaps between its marks, so its centre is a mean and needn't be a level. Weight in a distant band can pull a mark far out, and the centre too.", "The shares of the highest filled and the lowest empty state are means over any states that are degenerate with them. Those within 0.3 eV can differ, since a flatter band nearby can outweigh that state.", "The rest of the states lies in shells that aren't named, such as most elements' outer s, or in no orbital, as between the atoms.", "The remaining notes are on the crystal's structure and ground state.", "In a crystal of molecules, the gap in r²SCAN+rVV10 was typically 35 to 45% narrower than by G₀W₀ in our tests."], "structure": {"cell": {"a": 6.171, "b": 9.912, "c": 10.047, "alpha": 91.91, "beta": 97.76, "gamma": 103.48}, "sites": [["C", "2i", 0.0053, 0.3818, 0.2446], ["C", "2i", 0.0325, 0.955, 0.2999], ["C", "2i", 0.0682, 0.2265, 0.0304], ["C", "2i", 0.1033, 0.1422, 0.9138], ["C", "2i", 0.1042, 0.7034, 0.9866], ["C", "2i", 0.1324, 0.6219, 0.8782], ["C", "2i", 0.1564, 0.993, 0.6923], ["C", "2i", 0.17, 0.3063, 0.2518], ["C", "2i", 0.2971, 0.092, 0.916], ["C", "2i", 0.3161, 0.3063, 0.3815], ["C", "2i", 0.3256, 0.0182, 0.8025], ["C", "2i", 0.3384, 0.7176, 0.4922], ["C", "2i", 0.3659, 0.3404, 0.6113], ["C", "2i", 0.4213, 0.5456, 0.011], ["C", "2i", 0.4213, 0.6863, 0.3762], ["C", "2i", 0.4735, 0.7237, 0.6154], ["H", "2i", 0.0143, 0.558, 0.6678], ["H", "2i", 0.1707, 0.9752, 0.383], ["H", "2i", 0.1687, 0.9334, 0.6025], ["H", "2i", 0.2081, 0.7148, 0.0835], ["H", "2i", 0.1687, 0.7324, 0.4869], ["H", "2i", 0.2956, 0.3654, 0.6999], ["H", "2i", 0.3145, 0.5043, 0.0859], ["H", "2i", 0.3217, 0.6829, 0.2783], ["H", "2i", 0.4222, 0.1127, 1.0054], ["H", "2i", 0.4178, 0.7475, 0.709], ["H", "2i", 0.4786, 0.9825, 0.8], ["H", "2i", 0.4833, 0.3488, 0.955], ["O", "2i", 0.2867, 0.5451, 0.8837], ["N", "2i", 0.0587, 0.8804, 0.1935], ["N", "2i", 0.2064, 0.2326, 0.1459], ["N", "2i", 0.237, 0.3384, 0.4933]], "relaxed_in": "r²SCAN+rVV10", "starting_structure": "a measured one from the Crystallography Open Database"}, "values": {"filled_shells": {"C 2p": {"electrons_per_atom": 2.8, "centre_eV": -4.83, "lower_mark_eV": -9.6, "upper_mark_eV": -0.8}, "H 1s": {"electrons_per_atom": 0.7, "centre_eV": -5.68, "lower_mark_eV": -9.9, "upper_mark_eV": -2.7}, "O 2p": {"electrons_per_atom": 4.4, "centre_eV": -4.75, "lower_mark_eV": -9.5, "upper_mark_eV": -0.9}, "N 2p": {"electrons_per_atom": 3.6, "centre_eV": -3.09, "lower_mark_eV": -8.9, "upper_mark_eV": -0.4}}, "shares_within_0.3_eV_of_the_valence_band_top_percent": {"C 2p": 68, "N 2p": 23, "O 2p": 2, "H 1s": 2, "the rest": 5}, "shares_within_0.3_eV_of_the_conduction_band_bottom_percent": {"C 2p": 79, "N 2p": 16, "H 1s": 1, "the rest": 4}, "shares_of_the_highest_filled_state_percent": {"C 2p": 92, "N 2p": 6, "O 2p": 1, "H 1s": 1, "the rest": 1}, "shares_of_the_lowest_empty_state_percent": {"C 2p": 82, "N 2p": 13, "the rest": 5}}, "ground_state": {"method": "r²SCAN+rVV10", "program": "our DFT code", "energy_above_hull_meV_per_atom": 227, "magnetic_order": "none"}, "run_times": {"this_property": ["Our DFT code, r²SCAN+rVV10 single point with density of states (64 atoms, 45 k-points, 360-point k-mesh for the density of states): 2.6 min on 16 vCPUs (Intel Xeon)."]}}